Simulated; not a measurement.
{"material": "amorphous Si₇₃H₁₆B₁₁ at 2.262 g/cm³", "family": "covalent amorphous films", "design": {"base": "Si", "second": "B", "second_percent": 11, "third": "H", "third_percent": 16, "fourth": null, "fourth_percent": 0, "packing": 100}, "nominal_atomic_percent": {"B": 11.0, "H": 16.0, "Si": 73.0}, "method": "One cell of this glass, which learned potentials quenched from the melt and DFT then relaxed. One cell's values scatter about the glass's. Springs hindered gas molecules from forming while it was hot, and where there is Si they also hinder any O from bonding to C or H. The density is an input. So fast a quench leaves far more dangling bonds than a real film has, and the composition may really crystallise or unmix. VASP then calculated the cells in r²SCAN+rVV10 at one k-point, without spin. A cell counts as relaxed if no force is over 0.15 eV/Å. A learned potential proposes how the ions follow a strain or a field, and directions in which it slides are pinned. That can leave one cell's modulus a fifth too high. The moduli are Voigt's averages, an upper bound. Neighbours are counted within 0.4 Å of the sum of their covalent radii but not across four-membered rings, and their means are over the atoms other than hydrogen. The mean bond length averages each kind of bond's median, and leaves out bonds to hydrogen. The formation energy is from the elements' crystals and molecules, whose runs had their own cutoff and k-meshes, with no correction. The electrons' responses are plain r²SCAN's. ε∞ and the Born charges are from our DFT code, by perturbation theory on a 6×6×6 mesh, and the ions' part of κ from its r²SCAN+rVV10 forces at one k-point, all with the cells as VASP had relaxed them. VASP's spectrum, of independent electrons on a 2×2×2 mesh, serves only to test each cell's gap and ε∞. No index is given.", "check_against_measurements": {"summary": "Against measurements on deposited films, at their measured densities, this method's mean error, and its root-mean-square error in a change, were: Young's modulus 15% high and 31% (9 cases, and 4 with no value); index 31% high and 76% (10 cases, and 7 with no value); dielectric constant κ 4% low and 23% (13 cases, and 1 with no value). Over amorphous materials of all sorts, they were 1% high and 2% for 50 bond lengths, and 1% high and 13% for 53 coordination numbers. The index did no better than predicting no change. No formation energy or thermal conductivity was compared. Those cases had ε∞, the Born charges and the forces from VASP, so κ with our DFT code's hasn't been compared with measurements.", "properties": {"Young's modulus": {"bar": "missed, with an error in a change of 31%, against a bar of 22% and 143% for predicting no change", "least_change_taken_as_resolved": "37%"}, "dielectric constant κ": {"bar": "missed, with an error in a change of 23%, against a bar of 15% and 40% for predicting no change", "least_change_taken_as_resolved": "27%"}, "mean bond length": {"bar": "missed, with an error in a change of 2.7% among films, against a bar of 2% and 22% for predicting no change", "least_change_taken_as_resolved": "4%"}, "mean coordination number": {"bar": "missed, with an error in a change of 13% (15% among films), against a bar of 10% and 69% for predicting no change", "least_change_taken_as_resolved": "17%"}}, "failed": {"refractive index": "an error in a change of 76%, against a bar of 3.5% and 18% for predicting no change"}}, "atoms_in_the_cell": {"B": 12, "H": 18, "Si": 82}, "density_g_per_cm3": 2.262, "youngs_modulus_gpa": 114.237, "mean_coordination": 4.16, "mean_bond_length_angstrom": 2.275, "formation_energy_ev_per_atom": 0.234, "pressure_gpa": 1.799, "static_dielectric_constant": 20.629, "bulk_modulus_gpa": 76.416, "shear_modulus_gpa": 45.664, "electronic_dielectric_constant": 18.303, "hse06_gap_between_levels_at_gamma_ev": 0.686, "failures": [], "structure_from_the_learned_potential": {"cubic_cell_side_angstrom": 12.163, "positions_angstrom": {"B": [[4.821, 0.332, 1.882], [4.501, 3.919, 5.964], [8.924, 1.289, 0.628], [9.282, 5.787, 6.982], [1.961, 1.639, 0.147], [4.212, 11.452, 3.128], [9.228, 12.125, 1.677], [4.785, 6.791, 11.738], [0.754, 6.091, 7.695], [4.479, 6.784, 8.455], [2.077, 4.837, 10.142], [3.853, 1.048, 3.123]], "H": [[4.498, 1.739, 3.848], [12.063, 6.538, 6.998], [10.375, 5.395, 7.252], [1.88, 4.505, 11.279], [5.892, 0.864, 1.817], [3.967, 8.598, 5.646], [4.195, 3.198, 5.052], [9.78, 5.079, 3.432], [0.945, 6.054, 4.209], [3.6, 4.585, 6.438], [4.726, 11.276, 4.203], [2.932, 8.042, 1.378], [3.32, 10.697, 2.876], [3.812, 6.631, 7.471], [1.913, 8.606, 3.415], [1.763, 8.368, 5.811], [4.314, 0.259, 0.754], [1.811, 5.886, 7.156]], "Si": [[5.617, 8.421, 10.864], [7.827, 10.482, 8.423], [11.172, 6.803, 10.677], [8.22, 6.218, 8.658], [7.673, 0.376, 11.522], [9.488, 5.157, 10.284], [6.758, 3.29, 2.827], [3.498, 1.939, 1.346], [6.923, 1.841, 7.967], [10.245, 3.988, 2.51], [11.123, 8.694, 2.175], [5.695, 5.028, 11.935], [2.401, 1.261, 10.376], [7.721, 7.235, 2.905], [1.397, 4.933, 3.33], [11.126, 10.955, 9.768], [10.268, 0.95, 6.788], [9.215, 1.845, 8.609], [3.966, 0.265, 6.752], [10.631, 1.781, 11.767], [4.922, 5.53, 4.734], [1.265, 11.972, 0.537], [9.517, 8.346, 3.923], [9.295, 10.609, 4.49], [4.163, 7.193, 1.436], [10.965, 2.261, 3.833], [5.12, 7.823, 5.108], [4.312, 12.052, 10.163], [7.267, 1.504, 4.258], [6.252, 3.854, 6.953], [6.947, 8.385, 6.482], [9.19, 2.386, 5.284], [7.137, 5.241, 4.032], [5.945, 10.584, 2.356], [3.198, 3.3, 9.456], [0.932, 2.933, 4.518], [0.371, 2.769, 0.457], [9.872, 10.326, 0.912], [11.339, 11.679, 11.865], [8.005, 4.874, 12.048], [3.637, 5.339, 2.793], [4.282, 10.665, 8.299], [5.507, 8.539, 8.453], [11.024, 6.834, 0.809], [3.473, 6.598, 10.178], [7.321, 10.658, 6.149], [1.226, 2.93, 6.847], [12.128, 4.828, 1.485], [2.045, 0.924, 3.88], [9.316, 7.558, 6.13], [2.06, 10.022, 8.6], [0.662, 11.664, 2.761], [9.023, 11.985, 9.696], [1.892, 11.707, 5.761], [4.861, 3.775, 1.566], [2.176, 9.804, 0.301], [2.004, 8.563, 10.412], [6.099, 1.418, 10.12], [10.703, 3.25, 9.783], [5.988, 5.417, 8.624], [5.387, 3.651, 10.157], [7.825, 11.749, 3.065], [8.488, 3.101, 1.295], [4.352, 10.227, 11.619], [8.267, 4.463, 5.921], [1.144, 9.432, 2.446], [0.418, 0.816, 7.047], [10.838, 8.714, 9.369], [1.001, 6.515, 9.597], [8.519, 8.484, 9.466], [0.544, 4.246, 8.696], [9.672, 10.892, 6.834], [3.477, 2.63, 7.223], [6.215, 0.548, 6.112], [5.657, 8.323, 2.88], [1.127, 9.523, 6.491], [6.624, 10.506, 0.128], [10.617, 0.041, 3.141], [8.657, 6.844, 0.844], [8.278, 8.857, 11.804], [11.005, 8.976, 7.055], [0.915, 12.029, 9.096]]}}, "structure_relaxed_by_dft": {"cubic_cell_side_angstrom": 12.163, "positions_angstrom": {"B": [[4.867, 0.251, 1.942], [4.479, 3.916, 5.954], [9.075, 1.354, 0.469], [9.27, 5.838, 6.975], [1.954, 1.647, 0.309], [4.302, 11.394, 3.23], [9.552, 12.059, 1.514], [4.608, 6.589, 11.754], [0.716, 6.204, 7.622], [4.342, 6.523, 8.706], [1.702, 4.533, 9.994], [3.937, 0.97, 3.228]], "H": [[4.626, 1.665, 3.92], [12.033, 6.83, 7.037], [10.363, 5.455, 7.292], [1.198, 4.109, 11.099], [5.913, 0.837, 1.839], [3.932, 8.654, 5.573], [4.191, 3.28, 4.965], [9.907, 5.027, 3.475], [1.013, 6.039, 4.331], [3.645, 4.771, 6.267], [4.894, 11.172, 4.258], [2.894, 7.939, 1.461], [3.462, 10.577, 2.962], [3.803, 6.854, 7.685], [1.975, 8.49, 3.419], [1.731, 8.392, 5.853], [4.309, 0.174, 0.824], [1.73, 5.983, 6.998]], "Si": [[4.719, 7.995, 10.261], [7.804, 10.486, 8.47], [11.245, 6.816, 10.656], [8.173, 6.29, 8.619], [7.64, 0.416, 11.53], [9.439, 5.272, 10.239], [6.844, 3.277, 2.832], [3.531, 1.861, 1.457], [6.828, 1.797, 7.908], [10.351, 3.979, 2.49], [11.244, 8.697, 2.111], [5.706, 4.935, 12.004], [2.353, 1.229, 10.525], [7.766, 7.245, 2.917], [1.46, 4.938, 3.423], [10.968, 10.942, 10.282], [10.262, 0.963, 6.788], [9.094, 1.795, 8.554], [3.944, 0.358, 6.693], [10.694, 2.242, 11.437], [4.957, 5.541, 4.764], [1.129, 12.019, 0.636], [9.601, 8.387, 3.878], [9.364, 10.628, 4.468], [4.142, 7.137, 1.447], [11.018, 2.245, 3.827], [5.079, 7.85, 5.057], [4.254, 12.069, 10.256], [7.393, 1.474, 4.208], [6.258, 3.849, 6.929], [6.923, 8.414, 6.374], [9.25, 2.418, 5.278], [7.171, 5.245, 4.037], [6.088, 10.592, 2.335], [3.189, 3.216, 9.499], [0.974, 2.884, 4.521], [0.541, 3.039, 0.216], [9.985, 10.158, 0.667], [11.048, 0.122, 0.086], [8.036, 4.87, 12.049], [3.688, 5.296, 2.835], [4.118, 10.867, 8.29], [5.809, 9.214, 8.399], [11.074, 6.826, 0.79], [3.342, 5.835, 10.309], [7.384, 10.668, 6.041], [1.189, 2.858, 6.833], [0.064, 4.907, 1.549], [2.093, 0.894, 3.939], [9.345, 7.601, 6.116], [1.969, 10.035, 8.652], [0.787, 11.556, 2.862], [8.961, 11.99, 9.744], [1.827, 11.75, 5.859], [4.907, 3.696, 1.635], [2.182, 9.885, 0.258], [2.286, 8.509, 10.409], [6.059, 1.39, 10.1], [10.516, 3.417, 9.427], [6.011, 5.362, 8.66], [5.402, 3.632, 10.191], [8.035, 11.766, 2.923], [8.594, 3.108, 1.298], [4.432, 10.135, 11.563], [8.292, 4.478, 5.916], [1.291, 9.366, 2.43], [0.377, 0.763, 7.258], [10.787, 8.768, 9.474], [1.081, 6.526, 9.537], [8.493, 8.477, 9.479], [0.339, 4.336, 8.394], [9.68, 10.925, 6.799], [3.455, 2.672, 7.229], [6.211, 0.524, 6.016], [5.685, 8.326, 2.828], [1.104, 9.561, 6.518], [6.648, 10.498, 0.098], [10.761, 0.032, 3.16], [8.698, 6.84, 0.859], [8.263, 8.85, 11.811], [11.0, 9.02, 7.149], [0.779, 11.964, 9.378]]}}, "run_times": ["melt and quenches on learned NEPs in LAMMPS, and an anneal on PET-MAD-S 1.6, 6 runs (111 to 112 atoms): 2,701 to 2,792 s each on 4 vCPUs (Intel Xeon).", "r²SCAN response to a field in our DFT code (112 atoms): 109 s on one H100.", "r²SCAN+rVV10 force constants in our DFT code, along moves proposed by the learned potential PET-MAD-S 1.6 (112 atoms): 184 s on 8 vCPUs (AMD EPYC)."]}